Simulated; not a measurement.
{"formula": "C10H8N4O2", "space_group": "P-1", "property": "spin–orbit splittings at the band edges", "method": {"name": "r²SCAN with spin–orbit coupling", "program": "dft", "known_error": "In our tests on 11 semiconductors with no atom heavier than tellurium, r²SCAN's split-off energies were typically 5% under the measured ones (in Carrier and Wei, arXiv:cond-mat/0403409), while its gaps are usually too narrow, and its spin splittings have had only one test against measurement (Sakano et al., arXiv:1205.3005)."}, "notes": ["The bands, and so the gap, were made self-consistent with spin–orbit coupling, with no atom moved.", "The crystal has an inversion, which with time reversal keeps every level twofold, so no band's spins are split.", "Coordinates of k are in the reciprocal axes of the conventional cell.", "The remaining notes are on the crystal's structure and ground state.", "In a crystal of molecules, the gap in r²SCAN+rVV10 was typically 35 to 45% narrower than by G₀W₀ in our tests."], "values": {"r²SCAN_gap_without_the_coupling_eV": 2.15, "r²SCAN_gap_with_the_coupling_eV": 2.15, "valence_top_at": "near k = (0.12, 0.04, −0.46)", "conduction_bottom_at": "near k = (0.04, −0.12, 0.21)", "valence_spin_splitting_meV": 0, "valence_spin_splitting_coefficient_α_eV_Å": 0, "conduction_spin_splitting_meV": 0, "conduction_spin_splitting_coefficient_α_eV_Å": 0}, "structure": {"cell": {"a": 6.106, "b": 8.175, "c": 10.03, "alpha": 99.16, "beta": 93.88, "gamma": 106.85}, "sites": [["C", "2i", -0.0121, 0.2817, 0.4668], ["C", "2i", 0.0135, 0.148, 0.6605], ["C", "2i", 0.1203, 0.8131, 0.4397], ["C", "2i", 0.1208, 0.2448, 0.1102], ["C", "2i", 0.1527, 0.4228, 0.1304], ["C", "2i", 0.2269, 0.3316, 0.4753], ["C", "2i", 0.25, 0.2099, 0.6605], ["C", "2i", 0.3116, 0.1857, 0.1209], ["C", "2i", 0.3788, 0.5305, 0.1587], ["C", "2i", 0.4708, 0.692, 0.85], ["H", "2i", 0.0518, 0.8462, 0.9124], ["H", "2i", 0.0115, 0.4773, 0.1233], ["H", "2i", 0.0601, 0.9238, 0.2633], ["H", "2i", 0.1118, 0.6859, 0.6126], ["H", "2i", 0.3066, 0.8545, 0.4451], ["H", "2i", 0.2984, 0.0489, 0.1074], ["H", "2i", 0.3178, 0.4043, 0.4037], ["H", "2i", 0.3193, 0.7347, 0.8424], ["O", "2i", 0.2712, 0.7672, 0.1082], ["O", "2i", 0.353, 0.012, 0.7756], ["N", "2i", 0.3589, 0.2952, 0.5712], ["N", "2i", 0.3937, 0.1678, 0.7623], ["N", "2i", 0.4142, 0.7153, 0.1717], ["N", "2i", 0.4353, 0.521, 0.8334]], "relaxed_in": "r²SCAN+rVV10", "starting_structure": "a measured one from the Crystallography Open Database"}, "ground_state": {"method": "r²SCAN+rVV10", "program": "dft", "energy_above_hull_meV_per_atom": 439, "magnetic_order": "none"}, "notes_on_the_results": {"notes": ["Without the coupling, neither edge is a threefold level that lies clear of the other bands, so no split-off energy is given."]}, "run_times": {"this_property": ["r²SCAN single point, 2 runs (48 atoms): 5 s (24 k-points) and 27 s (96 k-points) on 16 vCPUs.", "r²SCAN single point with band energies, 3 runs (48 atoms, 24 k-points): from 7 s (bands at 23 k-points) to 31 s (bands at 92 k-points) on 16 vCPUs, summing to 52 s.", "r²SCAN+SOC single point with band energies (48 atoms, 24 k-points, with a search for the band edges over many further k-points): 22 s on 16 vCPUs (Intel Xeon).", "Together these used 28 vCPU-minutes."]}}